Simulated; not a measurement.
{"formula": "Ca4Ir8P7", "space_group": "P2_1/m", "property": "optical response and colour of a metal", "method": {"name": "r²SCAN", "program": "dft", "known_error": "In our tests on 21 metals, its reflectance near 633 nm missed the measured one by 4 percentage points in the median, but by 19 to 28 in copper, TiN and AuAl₂, and in an earlier test by 38 in VN."}, "notes": ["The spectrum is that of independent particles, without local fields or spin–orbit coupling. The free electrons' damping isn't calculated, but taken as 0.1 eV. The transitions between bands are smeared by 0.1 eV, and their lifetimes, which would smooth peaks and dips, are left out.", "A reflectance is a flat surface's at normal incidence, and the colour is that of its mirror reflection in daylight. They and ε are means over polarisations. The film is free-standing and has that mean ε, and the sunlight is AM1.5G. The sphere is far smaller than the wavelength, and a value for a range is a mean over photon energy.", "The lowest plasmon is taken as the first energy at which ε₁ rises through zero with an ε₂ under 2, or under 5 if that zero is sharp. The strongest peak of energy loss can lie far higher. Over 8 eV ε₁ often grazes zero, so the plasmon can be many eV wide, and another zero could have counted. Its energy hasn't been tested against measurement."], "structure": {"cell": {"a": 12.552, "b": 3.948, "c": 13.075, "beta": 98.96}, "sites": [["Ca", "2e", 0.0146, 0.25, 0.2086], ["Ca", "2e", 0.6032, 0.25, 0.7083], ["Ca", "2e", 0.7141, 0.25, 0.0653], ["Ca", "2e", 0.7835, 0.25, 0.394], ["Ir", "2e", 0.0539, 0.25, 0.4516], ["Ir", "2e", 0.1628, 0.25, 0.7731], ["Ir", "2e", 0.2291, 0.25, 0.1045], ["Ir", "2e", 0.417, 0.25, 0.501], ["Ir", "2e", 0.4859, 0.25, 0.9249], ["Ir", "2e", 0.562, 0.25, 0.2264], ["Ir", "2e", 0.8389, 0.25, 0.6418], ["Ir", "2e", 0.9231, 0.25, 0.9726], ["P", "2e", 0.0284, 0.25, 0.6282], ["P", "2e", 0.1105, 0.25, 0.938], ["P", "2e", 0.2416, 0.25, 0.4206], ["P", "2e", 0.3444, 0.25, 0.7813], ["P", "2e", 0.4091, 0.25, 0.088], ["P", "2e", 0.5562, 0.25, 0.4007], ["P", "2e", 0.8098, 0.25, 0.8118]], "relaxed_in": "r²SCAN", "starting_structure": "a measured one from the Crystallography Open Database"}, "values": {"unscreened_plasma_energy_of_free_electrons_eV": 2.3, "least_unscreened_plasma_energy_over_polarisations_eV": 1.37, "polarisation_of_plasmon_and_onset": "in the direction in which the crystal conducts best", "lowest_plasmon_eV": 20.39, "interband_onset_eV": null, "reflectance_percent": {"450 nm": 43, "550 nm": 46, "633 nm": 45, "650 nm": 45}, "permittivity_at_633_nm": {"ε1": 5.2, "ε2": 16}, "interband_ε2": {"0.5 eV": 52, "0.75 eV": 28, "1 eV": 23, "1.25 eV": 18, "1.5 eV": 16, "2 eV": 15, "3 eV": 11, "5 eV": 8.0}, "colour_CIELAB": {"L*": 73, "a*": -2, "b*": 3, "C*": 3}, "sunlight_absorbed_by_an_opaque_piece_percent": 51, "daylight_through_a_10_nm_film_percent": 29, "width_of_hyperbolic_range_eV": 0.0, "absorption_of_a_small_sphere_in_water_um2_per_um3": {"400 to 700 nm": 16, "700 to 1350 nm": 6.7}, "mean_interband_ε2_from_800_to_2500_nm": 25}, "ground_state": {"method": "r²SCAN", "program": "dft", "energy_above_hull_meV_per_atom": 0, "magnetic_order": "none"}, "notes_on_the_results": {"notes": ["The free electrons' plasma energy is 2.30 eV (3.1 along b, 2.0 along c and 1.4 perpendicular to the bc plane). The plasmon is given for light polarised in the direction in which the crystal conducts best. That polarisation's ε₁ first rises through zero at 0.98 eV, but with an ε₂ of 16 that is too damped to count as a plasmon. The lowest zero that is sharp, or has little loss, is the plasmon at 20.39 eV.", "For light polarised in the direction in which the crystal conducts best, the ε₂ of the transitions between bands is already over 1 at 0.3 eV, the lowest energy that is looked at, so no onset is given. A clear window, in which it stays under 1 just above the plasmon, is looked for only where the plasmon lies under 5 eV.", "At 633 nm, depending on the polarisation, the reflectance runs from 43 to 49%, a contrast of 6 points.", "The absorption of a small sphere of it in water has no strong, clear peak between 0.5 and 5 eV, but rises to 46 μm² per μm³ by 5 eV. The sphere's plasmon needs ε₁ near −3.5 and a small ε₂.", "From 0.84 eV to 1.35 eV, ε₁ is negative for one polarisation and positive for another, and that is the widest of several such stretches. But to count as hyperbolic it has to be larger in size than ε₂ in both, and no such range is 0.05 eV wide. Within that stretch it comes nearest at 1.12 eV, where ε is −2.8 + 25i at 22° from a and 3.7 + 14i along b."]}, "run_times": {"this_property": ["r²SCAN single point with independent-particle optics (38 atoms, 108 k-points, 309 empty bands): 5.3 h on 16 vCPUs (AMD EPYC)."]}}